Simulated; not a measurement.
{"formula": "CaSn3Se4", "space_group": "Cmmm", "property": "band gap", "method": {"name": "HSE06, without phonons or spin–orbit coupling, but for the values that name the coupling", "program": "dft", "known_error": "In our tests HSE06 closed several narrow gaps, of up to 0.3 eV, and an optical one of 0.75 eV. A zero can also be false where the real crystal has a lower symmetry."}, "notes": ["The calculation keeps the crystal's symmetry, so it could miss a gap that needs orbitals or charges to order, or atoms to pair.", "The change that spin–orbit coupling makes to the gap is from HSE06 made self-consistent with it.", "A gap that the coupling opens usually lies between inverted bands.", "The remaining notes are on the crystal's structure and ground state.", "The ground state's two gaps alone don't show whether spin–orbit coupling has inverted the bands."], "caution": "The crystal's structure or ground state is in some doubt; see the notes after the results.", "values": {"band_gap_eV": 0.0, "band_gap_with_spin_orbit_eV": 0.08}, "structure": {"cell": {"a": 8.484, "b": 11.98, "c": 4.227}, "sites": [["Ca", "2a", 0, 0, 0], ["Sn", "2b", 0.5, 0, 0], ["Sn", "4f", 0.25, 0.25, 0.5], ["Se", "4h", 0.2448, 0, 0.5], ["Se", "4i", 0, 0.2474, 0]], "relaxed_in": "r²SCAN+rVV10", "starting_structure": "a calculated one from the Alexandria database"}, "ground_state": {"method": "r²SCAN+rVV10", "program": "dft", "energy_above_hull_meV_per_atom": 58, "band_gap_eV": 0.0, "band_gap_with_spin_orbit_eV": 0.09, "magnetic_order": "none"}, "notes_on_the_results": {"notes": ["The bands touch, cross or nearly do, so any gap is under 0.05 eV.", "The band edges aren't followed once the gap has closed, so how far the bands overlap or have crossed is unknown.", "The remaining notes are on the crystal's structure and ground state.", "The ground state's bands, in r²SCAN+rVV10, touch or overlap only slightly, and that functional can close a real gap."]}, "run_times": {"this_property": ["HSE06 single point with band energies (8 atoms, 105 k-points, bands at 6 k-points): 43 s on 16 vCPUs (AMD EPYC).", "HSE06+SOC single point with band energies, 4 runs (8 atoms, 105 k-points): from 3.1 min (bands at 9 k-points) to 3.9 min (bands at 8 k-points) on 32 vCPUs (AMD EPYC), summing to 14 min.", "Together these used 7.4 vCPU-hours."]}}